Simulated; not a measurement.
{"series": "Capture at the (0/-1) level of Sn_Ga in β-Ga₂O₃, alone and with a neighbouring defect", "what_changes": "the neighbour", "about": "These values are gathered from the members' own records, and the series may have further members that aren't given here. A pair of members is compared in the methods that have both. The methods disagree on it if two put it in opposite orders, each by more than any stated margin, and it's otherwise too close to tell if one is within that margin. Signs are counted likewise. A percentage is null where the mean size is within the margin. Agreement between methods doesn't show that they're right.", "quantities": [{"quantity": "the level above the valence band, in eV", "methods_and_checks": ["DFT, in supercells of 120 to 224 sites, with the screened hybrid HSE06, r²SCAN with 1/ε∞ of exact exchange (DD-r²SCAN), the middle-range hybrid HISS and plain r²SCAN. Each has its own band edges and its own curves, along the line between the two charges' minima. A small v is a vacancy. HSE06's levels passed their lab check, missing 55 measured ones, mostly in Si, Ge and GaN, by 0.13 eV on average (10% of the gap), while HISS's and r²SCAN's failed it. HSE06's differences within a host missed by 0.14 eV, nearly their own mean size, its only three in oxides were about 0.4 eV too shallow, and no gate oxide or silicon nitride was checked."], "members": [{"member": "Sn_Ga–v_Ga", "note": "It lies on site 1 of Ga's 2 kinds (4 O at a mean 1.84 Å in the crystal) and site 1 of Ga's 2 kinds (4 O at a mean 1.84 Å in the crystal). -1 is never the stable charge. Its own record has further notes. In Sn_Ga–v_Ga(0), Sn has left its site. In Sn_Ga–v_Ga(-1), Sn has left its site.", "HSE06": 1.92, "DD-r²SCAN": 2.77, "HISS": 2.61, "r²SCAN": 1.05}, {"member": "Li_Ga–Sn_Ga", "note": "It lies on site 2 of Ga's 2 kinds (6 O at a mean 2.00 Å in the crystal) and site 2 of Ga's 2 kinds (6 O at a mean 2.00 Å in the crystal). Its own record has further notes.", "HSE06": 1.18, "DD-r²SCAN": 2.0, "HISS": 1.83, "r²SCAN": 0.45}, {"member": "Sn_Ga–O_i", "note": "It lies on site 2 of Ga's 2 kinds (6 O at a mean 2.00 Å in the crystal). 0 is never the stable charge.", "HSE06": 2.46, "DD-r²SCAN": 3.26, "HISS": 3.12, "r²SCAN": 1.68}], "agreement": {"margin": 0.03, "all methods": {"on_each_member's_sign": {"agree": 3, "disagree": 0}, "on_each_pair's_order": {"agree": 3, "disagree": 0}}, "DD-r²SCAN against HSE06": {"on_each_member's_sign": {"agree": 3, "disagree": 0}, "on_each_pair's_order": {"agree": 3, "disagree": 0}, "mean_difference": 0.823, "mean_absolute_difference_as_percent_of_the_mean_size": 44.4, "mean_absolute_difference_in_changes_between_members_as_percent_of_their_mean_size": 3.9}, "HISS against HSE06": {"on_each_member's_sign": {"agree": 3, "disagree": 0}, "on_each_pair's_order": {"agree": 3, "disagree": 0}, "mean_difference": 0.667, "mean_absolute_difference_as_percent_of_the_mean_size": 36.0, "mean_absolute_difference_in_changes_between_members_as_percent_of_their_mean_size": 3.1}, "r²SCAN against HSE06": {"on_each_member's_sign": {"agree": 3, "disagree": 0}, "on_each_pair's_order": {"agree": 3, "disagree": 0}, "mean_difference": -0.793, "mean_absolute_difference_as_percent_of_the_mean_size": 42.8, "mean_absolute_difference_in_changes_between_members_as_percent_of_their_mean_size": 10.9}}}, {"quantity": "the mean of the two charges' relaxation energies, in eV", "methods_and_checks": ["DFT, in supercells of 120 to 224 sites, with the screened hybrid HSE06, r²SCAN with 1/ε∞ of exact exchange (DD-r²SCAN), the middle-range hybrid HISS and plain r²SCAN. Each has its own band edges and its own curves, along the line between the two charges' minima. A small v is a vacancy. These missed their lab check: 20 in HSE06, mostly in GaN, were too large by 0.17 eV on average (53% of their mean), as an offset and not a factor, though changes within a host were good to 28%."], "members": [{"member": "Sn_Ga–v_Ga", "note": "It lies on site 1 of Ga's 2 kinds (4 O at a mean 1.84 Å in the crystal) and site 1 of Ga's 2 kinds (4 O at a mean 1.84 Å in the crystal). -1 is never the stable charge. Its own record has further notes. In Sn_Ga–v_Ga(0), Sn has left its site. In Sn_Ga–v_Ga(-1), Sn has left its site. r²SCAN's rests on an extended curve.", "HSE06": 1.27, "DD-r²SCAN": 1.38, "HISS": 1.43, "r²SCAN": 0.9}, {"member": "Li_Ga–Sn_Ga", "note": "It lies on site 2 of Ga's 2 kinds (6 O at a mean 2.00 Å in the crystal) and site 2 of Ga's 2 kinds (6 O at a mean 2.00 Å in the crystal). Its own record has further notes. r²SCAN's rests on an extended curve.", "HSE06": 1.17, "DD-r²SCAN": 1.39, "HISS": 1.47, "r²SCAN": 0.59}, {"member": "Sn_Ga–O_i", "note": "It lies on site 2 of Ga's 2 kinds (6 O at a mean 2.00 Å in the crystal). 0 is never the stable charge.", "HSE06": 1.87, "DD-r²SCAN": 2.04, "HISS": 2.11, "r²SCAN": 1.59}], "agreement": {"margin": 0.03, "all methods": {"on_each_member's_sign": {"agree": 3, "disagree": 0}, "on_each_pair's_order": {"agree": 2, "disagree": 1}}, "DD-r²SCAN against HSE06": {"on_each_member's_sign": {"agree": 3, "disagree": 0}, "on_each_pair's_order": {"agree": 2, "disagree": 0, "too_close_to_tell": 1}, "mean_difference": 0.167, "mean_absolute_difference_as_percent_of_the_mean_size": 11.6, "mean_absolute_difference_in_changes_between_members_as_percent_of_their_mean_size": 15.7}, "HISS against HSE06": {"on_each_member's_sign": {"agree": 3, "disagree": 0}, "on_each_pair's_order": {"agree": 2, "disagree": 1}, "mean_difference": 0.233, "mean_absolute_difference_as_percent_of_the_mean_size": 16.2, "mean_absolute_difference_in_changes_between_members_as_percent_of_their_mean_size": 20.0}, "r²SCAN against HSE06": {"on_each_member's_sign": {"agree": 3, "disagree": 0}, "on_each_pair's_order": {"agree": 3, "disagree": 0}, "mean_difference": -0.41, "mean_absolute_difference_as_percent_of_the_mean_size": 28.5, "mean_absolute_difference_in_changes_between_members_as_percent_of_their_mean_size": 42.9}}}, {"quantity": "the classical barrier to capturing an electron, in eV, where the level is in the gap and the curves give one under 2.5", "methods_and_checks": ["DFT, in supercells of 120 to 224 sites, with the screened hybrid HSE06, r²SCAN with 1/ε∞ of exact exchange (DD-r²SCAN), the middle-range hybrid HISS and plain r²SCAN. Each has its own band edges and its own curves, along the line between the two charges' minima. A small v is a vacancy. These missed their lab check: half of 16 in HSE06 were 0.12 to 2.3 eV where the measured activation energy is under 0.09, so a high one doesn't show that the real capture is slow."], "members": [{"member": "Sn_Ga–v_Ga", "note": "It lies on site 1 of Ga's 2 kinds (4 O at a mean 1.84 Å in the crystal) and site 1 of Ga's 2 kinds (4 O at a mean 1.84 Å in the crystal). -1 is never the stable charge. Its own record has further notes. In Sn_Ga–v_Ga(0), Sn has left its site. In Sn_Ga–v_Ga(-1), Sn has left its site. HSE06's, DD-r²SCAN's and HISS's rest on an extended curve."}, {"member": "Li_Ga–Sn_Ga", "note": "It lies on site 2 of Ga's 2 kinds (6 O at a mean 2.00 Å in the crystal) and site 2 of Ga's 2 kinds (6 O at a mean 2.00 Å in the crystal). Its own record has further notes."}, {"member": "Sn_Ga–O_i", "note": "It lies on site 2 of Ga's 2 kinds (6 O at a mean 2.00 Å in the crystal). 0 is never the stable charge.", "HSE06": 0.01, "DD-r²SCAN": 0.0, "HISS": 0.0, "r²SCAN": 0.03}]}, {"quantity": "the classical barrier to capturing a hole, in eV, where the level is in the gap and the curves give one under 2.5", "methods_and_checks": ["DFT, in supercells of 120 to 224 sites, with the screened hybrid HSE06, r²SCAN with 1/ε∞ of exact exchange (DD-r²SCAN), the middle-range hybrid HISS and plain r²SCAN. Each has its own band edges and its own curves, along the line between the two charges' minima. A small v is a vacancy. These missed their lab check: half of 16 in HSE06 were 0.12 to 2.3 eV where the measured activation energy is under 0.09, so a high one doesn't show that the real capture is slow."], "members": [{"member": "Sn_Ga–v_Ga", "note": "It lies on site 1 of Ga's 2 kinds (4 O at a mean 1.84 Å in the crystal) and site 1 of Ga's 2 kinds (4 O at a mean 1.84 Å in the crystal). -1 is never the stable charge. Its own record has further notes. In Sn_Ga–v_Ga(0), Sn has left its site. In Sn_Ga–v_Ga(-1), Sn has left its site. HSE06's, DD-r²SCAN's, HISS's and r²SCAN's rest on an extended curve.", "r²SCAN": 0.0}, {"member": "Li_Ga–Sn_Ga", "note": "It lies on site 2 of Ga's 2 kinds (6 O at a mean 2.00 Å in the crystal) and site 2 of Ga's 2 kinds (6 O at a mean 2.00 Å in the crystal). Its own record has further notes. HSE06's, DD-r²SCAN's, HISS's and r²SCAN's rest on an extended curve.", "HSE06": 0.0, "HISS": 0.04, "r²SCAN": 0.0}, {"member": "Sn_Ga–O_i", "note": "It lies on site 2 of Ga's 2 kinds (6 O at a mean 2.00 Å in the crystal). 0 is never the stable charge. HSE06's, DD-r²SCAN's, HISS's and r²SCAN's rest on an extended curve.", "r²SCAN": 0.03}]}]}